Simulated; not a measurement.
{"film": "NiAl", "face": "NiAl(100)", "precursor": "Ni(iPr-dad)2", "co_reactants": ["Al(CH3)3", "H2"], "abbreviations": {"iPr-dad": "1,4-diisopropyl-1,4-diazabutadiene, C8H16N2"}, "about": "A calculated cycle of thermal atomic layer deposition (ALD), in growth on one face of the film itself, so it says nothing of nucleation on another material. Its values are calculated, and use a measurement only where they say so. The precursor and the process may never have been tried, and volatility wasn't calculated. * marks an adsorbed species, (g) a gas and (s) a solid. Formulas show which atoms are joined, and no multiple bonds.", "caveat": "In rev-vdW-DF2's tests of this slab with Cl, CO and an adatom, a finer k-mesh than the energies' moved an energy of adsorption by up to 0.02 eV (1.4%), a wider cell (where the site was the same) by 0.007 eV (0.4%), and more held layers by 0.03 eV (1.9%), where the percentages are of those energies' mean size.", "series": ["Thermal ALD on NiAl(100) with Al(CH3)3 and then H2, in which the metal's precursor changes", "Thermal ALD on NiAl(100) from Ni(iPr-dad)2, in which the co-reactant changes", "Thermal ALD from Ni(iPr-dad)2 and Al(CH3)3 and then H2, in which the film or its face changes"], "conditions": "Ni(iPr-dad)2 at 10 Pa for 2 s, then Al(CH3)3 at 100 Pa for 10 s, then H2 at 100 Pa for 10 s, each followed by 5 s in vacuum. Single Al(CH3)3 units are in equilibrium with larger molecules, which are taken to land as such units with no barrier.", "method": {"slab": "The slab was cut from the crystal at rev-vdW-DF2's lattice (a = 2.881 Å), and is 8.6 Å thick, with its lowest 57% of atoms held and Al outermost. In rev-vdW-DF2 its surface energy is 26% above that of the lowest face that was tried, (110), at chemical potentials midway between those of the film's equilibria with its two neighbouring solids.", "dft": "Plane-wave PAW DFT in our DFT code. Each adsorbed fragment and each step was calculated alone on a slab about 11 to 14 Å wide. Learned potentials proposed poses and paths, and rev-vdW-DF2 gave the structures and the adsorbates' harmonic vibrations. r²SCAN+rVV10, optB88-vdW and RPBE are single points on those. optB88-vdW is close kin to rev-vdW-DF2, so their agreement shows little. RPBE has no dispersion, and can leave a molecule unbound on those structures, which acts as a false barrier to its landing, so its kinetics means little for bulky precursors.", "network": "The steps were listed by rule: the loss of each ligand, the scissions of small fragments, chosen transfers of H and of ligands, and the ways to volatile products. A step outside that list may be faster. A metal complex or silane that any of our cycles doses is taken only in the pose in which it lands, even where a step makes it on the face. Some have a form that is lower by 0.2 to about 2 eV, so such a step can be far too slow. A larger ligand breaks down only by the one or two routes that a rough search with the learned potential PET-MAD found easiest, and takes H in one order. That choice matters: for one Ru precursor, adding other cycles' carbon fragments cut the growth 7 to 600 times, and the precursor's own deposition thousands of times. The co-reactant by itself runs on all this cycle's steps, which depend on the precursor's ligands, so its own deposit, and whether growth counts as self-limited, can differ greatly between cycles on one face.", "rates": "Harmonic transition-state theory, on the adsorbates' own modes less a saddle's lowest, with those under 50 cm⁻¹ raised to that, and ideal gases with their full entropy. There's no tunnelling, and equivalent paths count once. Diffusion and a molecule's landing in its adsorbed state are assumed to have no barrier. An atom joins or leaves a solid, with no barrier, as a bare adatom. On a flat face a lone one usually lies well above the solid, so the last ligand may leave more easily at a real step or island. A metal atom can also do so with one of the face's O, as at a kink, and in a further run with one halogen. Either can give etching, which may or may not be real. Where DFT's layers of a compound film's own elements, or of Al or Zn, gather into islands, atoms also pass straight between those and the solids, which can speed etching as well as growth, though a step's values are a lone adatom's. Other atoms first have to leave theirs.", "simulation": "Our own mean-field rate equations, with 15 sites a nm² and nothing fitted to measurements, ran from the clean face for up to 100 cycles. Residues can go on building up for thousands, so even a growth that isn't marked as still changing may later fall, or stop. By-products never return, one with a metal, Si or B but no C or H leaves no faster than its vapour pressure in that functional allows (where it isn't also a reactant, and the calculated solids and 100 Pa of O2 can make it up; RPBE's is often many powers of ten above the others', and can give false etching), and the face keeps its structure. In a cycle, residues stay on top and block the face, and a solid that their chemical potentials favour is only noted. The precursor was also run by itself, on the steps that all its cycles on this face share, and once more with its metal's carbides, nitrides, oxides and phosphides free to grow and one atomic layer of the film within reach. Any carbon of its own can also become graphite, with no barrier, in a third such run, and in no other. In those three its own O, and its N except on a nitride, are crowded as its other fragments are. No other solid has a surface of its own, so the model can miss the growth of an oxide that ends a real window. The cycles ended sooner only where they repeated exactly, or were very slow to integrate. Any others are marked as still changing if their deposit varied by over 5% plus 0.005 atoms a nm² in the last 30, unless they swing. A swing's mean can depend on the time steps. The metal and each calculated compound of the film's two elements can grow, with no barrier to nucleation or to mixing, though a bare metal atom reaches a compound only through its pure solid, and one atomic layer of the earlier film can react in each cycle, or in the whole of a reactant's run by itself. Many windows rest on that depth. Bare foreign adatoms that are under 1e-20 a site name no solid, unless the face also holds islands of them, or bare carbon chains.", "crowding": "A fragment's binding weakens as in DFT's layers of it, or of one with the same two or more atoms other than H, and steeply beyond the densest, which a small cell can make too sharp for a large ligand. Any other, and NH3, is raised by the layer's spreading pressure times its van der Waals footprint, and if it's volatile by at most its binding. Any attraction in DFT's layers is left out, unless single atoms gather into islands. A gas with a calculated vapour pressure counts as volatile above 1e-4 Pa, a sharp switch that can itself start or stop the growth. Only this cycle's own layers lend their curves, so another cycle on this face may crowd the same fragment differently. A molecule that may lie on top of the layer takes almost no room, so one that evaporates slowly can pile up past a layer. A metal complex's saddle is raised as its reactants are, and any other by the mean of its two sides. There are no hydrogen bonds between unlike species, so NH3 and H2O are hindered too much. In 5678 of our rev-vdW-DF2 calculations of a fragment or a saddle in a layer of another, made after this rule was chosen, the mean rise was 0.52 eV, and 0.80 eV by this rule, whose mean error was 0.50 eV (77% of the rises' mean size). 40% of those layers were of O, CO, Cl or F, and 75% on pure metals. A full layer can jam, since a step's products need their whole size in it, which can give a false lack of growth. Growth can be very sensitive to those sizes: making one residue 7% smaller cut one cycle's a hundredfold, and giving fragments that differ only in H their own sizes, in place of one, moved some onsets by over 200 K, in several functionals alike. The model also assumes that H crowds only H, that bare metal atoms crowd only each other, that a co-reactant's own O, N, halogen, Si, B, Al or Zn species crowd only each other (but for O beside a halide or oxide precursor), and that all the rest crowd each other. In DFT's layers those groups do crowd each other. The assumption stands in for a real layer's defects and for reactions on top of it, so the groups' amounts can add up to more than a real face holds. One further run has a single group. Where a layer was calculated in two cells, and its lone fragment binds more strongly in the wider one than in the narrower, that gain is left out, as is any smaller repulsion."}, "checks_against_measurements": ["This model missed our pass mark against published processes (70% of each outcome right, and temperatures within 50 K, better than guessing their median and 75% in order). So did an earlier version, whose cases guided its changes. It ran at its own doses, on flat faces, and is fitted to no case, but wasn't built blind to any. Growth counted, self-limited or not, at any temperature that the paper tried, unless one foreign solid stayed favoured. The figures are rev-vdW-DF2's. Its new cases are too few for a pass. Of 6 processes that grew the metal, it grew it in 3, but all of those are just old cases with one more dose. In 6 that grew an oxide or a nitride, it grew no metal, but nothing else either. For 7 precursors, its temperatures of decomposition were a mean 219 K from the published ones (42% of the absolute temperature; +162 K with its sign), or 120 K (23%; +40 K) if their carbon can become graphite, against 85 K for guessing their median. Many of the published ones are only upper bounds, and one is disputed. On the old cases, which are no test of the changes, it grew the metal in 19 of the 24 that did (RPBE in 4, and rev-vdW-DF2 in 2 if every adsorbate crowds every other), and wrongly in 3 of the 11 that didn't. It was off by 78 K (16%; +58 K) in 18 lowest reported temperatures of growth, against 47 K for guessing, and by 267 K (50%; +255 K) in 8 of decomposition, or 126 K (24%; +37 K) with graphite, against 86 K. Temperatures outside 50 to 650 °C count as those ends, and without graphite 9 of the 15 precursors didn't decompose below 650 °C. Most of the processes that grew the metal burn the ligands of Ru, Rh or Ir, and none confirms the model's growth from a chloride, or of a silicide or an aluminide.", "The model also missed our pass mark on published processes for Co, Cu, Ni, Pt, W and four nitrides, with no silicide or aluminide among them. They were listed beforehand, but the model was then changed after runs on closely related cycles, and a few weren't calculated. In rev-vdW-DF2 it grew the metal in 13 of 15 that did (7 if every adsorbate crowds every other, and 4 in RPBE), though two of those were only a Cu precursor's own decomposition. The count stayed at 13 until more of nitrogen's steps were added, which made it 14, but that came after these results had been seen, so the gain is no test. It grew the metal in just 2 of 12 more that had been set aside as poorer tests. It grew a conducting nitride in 2 of 10 that did, and only from 450 °C. Of 28 that gave an oxide, another nitride or nothing, it wrongly grew the conductor in 11 (4 with that crowding), and nothing in 14. With O₂ or O₃ as the only co-reactant, all 12 processes of Co, Cu, Ni and W really gave oxides, but it gave the metal in 7. It was off by a mean 122 K (23% of the absolute temperature; +89 K with its sign) in 11 lowest reported temperatures of growth, most of all on the nitrides, against 79 K for guessing their median. In 11 temperatures of decomposition, many only bounds and none on Cu or Ni, it was off by 264 K (51%; +264 K), or 135 K (26%; +84 K) with graphite, against 66 K. Those figures count as 650 °C the 2 that didn't grow below that, and the 7 that didn't decompose (1 with graphite).", "Against the tabulated enthalpies of 26 whole reactions of 12 precursors (halides, carbonyls and RuO₄), for each molecule of precursor, the mean absolute error was 1.57 eV (47% of the mean size) in rev-vdW-DF2, 1.59 (47%) in r²SCAN+rVV10, 1.94 (57%) in optB88-vdW and 1.76 (52%) in RPBE. Every one was too far uphill in every method, so the methods' spread doesn't show this error. VASP repeated three of them in all but RPBE, and was a further 0.05 to 0.36 eV uphill (2% to 13% of the error). In rev-vdW-DF2, 93 differences between them of over 0.3 eV (5.1 on average) were 15% off, and 95% had the right sign. So rev-vdW-DF2 missed our pass mark (0.5 eV and 15%). For 3 that burn two precursors' ligands, the mean absolute error was 5.53 eV (8.9% of the mean size) in rev-vdW-DF2, 4.46 (7.1%) in r²SCAN+rVV10, 5.67 (9.1%) in optB88-vdW and 4.88 (7.8%) in RPBE. So rev-vdW-DF2 missed our pass mark (the same).", "Against 15 barriers of small molecules on Ru, Rh, Ir and NiAl, derived from measurements (three are those of functionals that match molecular beams, one of them RPBE), the mean absolute error was 0.41 eV (46% of the mean size) in rev-vdW-DF2, 0.50 (55%) in r²SCAN+rVV10, 0.35 (39%) in optB88-vdW and 0.16 (18%) in RPBE. On average rev-vdW-DF2 put the 7 from the gas 0.56 eV (77%) too low, the 5 splittings on the surface 0.29 eV (31%) too low and the 3 recombinations 0.28 eV (22%) too high. In rev-vdW-DF2, 29 differences between them of over 0.2 eV (0.87 on average) were 58% off, and 86% had the right sign. So rev-vdW-DF2 missed our pass mark (0.2 eV and 25%, with differences under 50% off and 85% right in sign). RPBE met it. Trends between faces are barely tested. No measured case had a halogen, a precursor or a large ligand, or was on Mo or a silicide.", "Against 9 binding energies of H, O and small molecules on Ru, Rh and Ir, derived from measurements, the mean absolute error was 0.33 eV (29% of the mean size) in rev-vdW-DF2, 0.49 (43%) in r²SCAN+rVV10, 0.33 (29%) in optB88-vdW and 0.29 (25%) in RPBE. In rev-vdW-DF2, all of them were too strong. RPBE's error is mostly that of NH₃ and two alkanes, which it binds too weakly or not at all. In rev-vdW-DF2, 7 differences between them of over 0.2 eV (0.61 on average) were 25% off, and 100% had the right sign. So rev-vdW-DF2 missed our pass mark (0.2 eV and 25%, with differences under 50% off and 85% right in sign). Trends between faces are barely tested. No measured case had a halogen, a precursor or a large ligand, or was on Mo or a compound."], "this_network": {"fragments": 86, "steps": {"with a saddle": 115, "with no saddle on their lowest proposed path": 1, "with an estimated top": 3}, "layers": 15}, "how_steps_are_given": "Each functional's list is the reaction energy and the barrier (electronic, in eV), and log10 of the rate constant per second at 200, 300 and 400 °C. All are for the bare face, and count from reactants that lie apart, so crowding changes them. A rate is the constant times each reactant's coverage, and a landing's is for one site at its dose's pressure. The bonds and the prefactor are rev-vdW-DF2's, and the prefactor goes with the electronic barrier at 300 °C. The lists of fastest steps rank only scissions, chosen transfers and desorption, and not additions or most other reverse steps, which may be faster.", "cycle": {"simulation": "rev-vdW-DF2's at 400 °C", "outcome": "the cycles deposit an excess of the co-reactant's metal, with solid AlN favoured; the co-reactant by itself, from the clean face, goes on depositing its own metal", "route": "A closed route for one unit of film, which doesn't run at any useful rate. It's pieced together from the commonest steps in any of that simulation's cycles, with a preference for taking up a co-reactant and for ordinary by-products.", "net": {"reaction": "Ni(iPr-dad)2(g) + Al(CH3)3(g) + 3/2 H2(g) → NiAl(s) + 2 iPr-dad(g) + 3 CH4(g)", "electronic energy, and free energy at 200, 300 and 400 °C with each gas at 1 bar, in eV": {"rev-vdW-DF2": [-2.49, -3.39, -3.61, -3.82], "r²SCAN+rVV10": [-2.59, -3.49, -3.71, -3.92], "optB88-vdW": [-2.18, -3.07, -3.29, -3.5], "RPBE": [-3.68, -4.57, -4.8, -5.01]}, "agreement": "The functionals agree on the sign at 300 °C, where they differ by up to 1.51 eV, or 39% of its mean size.", "by_other_methods": {"about": "Enthalpy at 298 K, partly from measurement. The gases and the solid's free atoms are in each method, in Gaussians, with rev-vdW-DF2's vibrations. The atoms condense by their elements' measured enthalpies of sublimation (CRC Handbook, 2000), and a compound forms from its elements in rev-vdW-DF2. It has no spin–orbit coupling, whose lowering of a heavy atom would put deposition further downhill. No rate or simulation uses it. Against the tabulated enthalpies of 12 reductions of gaseous halides and oxides by H₂, the mean absolute error was 0.46 eV (20% of the mean size) in ωB97M-V, 0.55 (23%) in ωB97M(2) and 0.35 (15%) in CCSD(T). So ωB97M-V missed our pass mark (0.5 eV and 15%). On the 26 reactions by which the slabs' methods were checked, the mean absolute error was 0.72 eV (21% of the mean size) in ωB97M-V, 0.85 (25%) in ωB97M(2) and 0.32 (9.4%) in CCSD(T). On the 3 that burn ligands, the mean absolute error was 1.68 eV (2.7% of the mean size) in ωB97M-V, 1.68 (2.7%) in ωB97M(2) and 0.32 (2.1%) in CCSD(T) (on the 1 that gave a value). No scored case had Rh or Ir. The double hybrid ωB97M(2) can break down on Ni and Co complexes: it gives 4.0 eV for Ni(CO)4 → Ni + 4 CO, over twice CCSD(T)'s 1.9. No scored case had Co.", "enthalpy_at_25_°C_eV": {"ωB97M-V": -2.83, "ωB97M(2)": -2.49}}}, "doses": [{"dose": "Ni(iPr-dad)2", "sum": "Ni(iPr-dad)2(g) + Al* → NiAl(s) + 2 iPr-dad(g)", "steps": [{"step": "Ni(iPr-dad)2(g) → Ni(iPr-dad)2*", "rev-vdW-DF2": [-2.64, 0.0, 3.6, 3.6, 3.6], "r²SCAN+rVV10": [-3.55, 0.0, 3.6, 3.6, 3.6], "optB88-vdW": [-2.91, 0.0, 3.6, 3.6, 3.6], "RPBE": [0.0, 0.0, -3.8, -3.8, -3.7]}, {"step": "Ni(iPr-dad)2* → Ni(iPr-dad)* + iPr-dad*", "note": "Its top isn't a converged saddle, but is held where a learned potential's was. In DFT further bonds parted beyond its top.", "rev-vdW-DF2": [-4.69, 0.09, 11.7, 11.9, 12.0], "r²SCAN+rVV10": [-4.19, 0.21, 10.5, 10.8, 11.1], "optB88-vdW": [-4.62, 0.11, 11.5, 11.7, 11.9], "RPBE": [-4.47, 0.17, 10.9, 11.2, 11.4], "log10_prefactor": 12.7}, {"step": "Ni(iPr-dad)* → Ni* + iPr-dad*", "rev-vdW-DF2": [-0.37, 5.1, 6.3, 7.3], "r²SCAN+rVV10": [-0.23, 0.88, 3.8, 5.3, 6.4], "optB88-vdW": [-0.47, 0.71, 5.7, 6.9, 7.7], "RPBE": [-0.38, 0.84, 4.3, 5.7, 6.7], "bonds_at_the_saddle": "Ni–C 2.92 Å", "log10_prefactor": 13.1}, {"step": "iPr-dad* → iPr-dad(g)", "times": "2", "rev-vdW-DF2": [4.16, 4.16, -24.2, -16.5, -11.1], "r²SCAN+rVV10": [4.47, 4.47, -27.5, -19.2, -13.4], "optB88-vdW": [4.34, 4.34, -26.1, -18.0, -12.4], "RPBE": [2.08, 2.08, -2.1, 1.8, 4.4], "log10_prefactor": 20.1}, {"step": "Ni* → Ni(s)", "reaction_energy_eV": {"rev-vdW-DF2": 0.21, "r²SCAN+rVV10": -0.05, "optB88-vdW": 0.28, "RPBE": 0.38}}, {"step": "Ni(s) + Al* → NiAl(s)", "reaction_energy_eV": {"rev-vdW-DF2": -0.79, "r²SCAN+rVV10": -0.84, "optB88-vdW": -0.71, "RPBE": -0.78}}]}, {"dose": "Al(CH3)3", "sum": "Al(CH3)3(g) + 2 Al* → 3 Al(CH3)*", "steps": [{"step": "Al(CH3)3(g) → Al(CH3)3*", "rev-vdW-DF2": [-1.49, 0.0, 5.0, 4.9, 4.9], "r²SCAN+rVV10": [-1.74, 0.0, 5.0, 4.9, 4.9], "optB88-vdW": [-1.47, 0.0, 5.0, 4.9, 4.9], "RPBE": [-0.5, 0.0, 3.9, 3.2, 2.8]}, {"step": "Al(CH3)3* → Al(CH3)2* + CH3*, with no saddle by assumption", "note": "Many starts of Al(CH3)3* fell apart as they relaxed on the learned potential PET-MAD, so the simulation lets it split and rejoin with no saddle, beside any path that has one. DFT didn't test that.", "reaction_energy_eV": {"rev-vdW-DF2": -0.74, "r²SCAN+rVV10": -0.69, "RPBE": -0.96}}, {"step": "Al(CH3)2* → Al(CH3)* + CH3*", "rev-vdW-DF2": [-0.82, 0.06, 11.9, 12.0, 12.1], "r²SCAN+rVV10": [-0.79, 0.16, 10.8, 11.1, 11.3], "optB88-vdW": [-0.89, 0.01, 12.4, 12.4, 12.4], "RPBE": [-0.97, 0.07, 11.7, 11.9, 12.0], "bonds_at_the_saddle": "Al–C 2.98 Å", "log10_prefactor": 12.5}, {"step": "Al* + CH3* → Al(CH3)*", "times": "2", "note": "Its top isn't a converged saddle, but is held where a learned potential's was.", "rev-vdW-DF2": [0.22, 1.01, 1.5, 3.3, 4.6], "r²SCAN+rVV10": [0.27, 1.09, 0.6, 2.6, 4.0], "optB88-vdW": [0.23, 1.04, 1.2, 3.0, 4.4], "RPBE": [-0.01, 1.1, 0.5, 2.5, 3.9], "log10_prefactor": 12.2}]}, {"dose": "H2", "sum": "3 Al(CH3)* + 3/2 H2(g) → 3 Al* + 3 CH4(g)", "steps": [{"step": "H2(g) → H2*", "times": "3/2", "rev-vdW-DF2": [-0.04, 0.0, 5.8, 5.7, 5.7], "r²SCAN+rVV10": [-0.03, 0.0, 5.8, 5.7, 5.7], "optB88-vdW": [-0.05, 0.0, 5.8, 5.7, 5.7], "RPBE": [0.0, 0.0, 5.8, 5.7, 5.7]}, {"step": "Al(CH3)* → Al* + CH3*", "times": "3", "note": "Its top isn't a converged saddle, but is held where a learned potential's was.", "rev-vdW-DF2": [-0.22, 0.78, 3.4, 4.8, 5.8], "r²SCAN+rVV10": [-0.27, 0.82, 3.0, 4.5, 5.5], "optB88-vdW": [-0.23, 0.81, 3.1, 4.6, 5.6], "RPBE": [0.01, 1.11, 0.0, 2.0, 3.4], "log10_prefactor": 11.7}, {"step": "H2* → 2 H*", "times": "3/2", "rev-vdW-DF2": [-1.0, 0.2, 8.2, 8.5, 8.6], "r²SCAN+rVV10": [-1.13, 0.22, 7.9, 8.3, 8.5], "optB88-vdW": [-1.07, 0.22, 8.0, 8.3, 8.5], "RPBE": [-0.84, 0.32, 6.9, 7.4, 7.7], "bonds_at_the_saddle": "H–H 0.83 Å", "log10_prefactor": 10.2}, {"step": "CH3* + H* → CH4*", "times": "3", "rev-vdW-DF2": [0.66, 1.57, -4.2, -1.4, 0.6], "r²SCAN+rVV10": [0.74, 1.69, -5.4, -2.4, -0.2], "optB88-vdW": [0.73, 1.69, -5.5, -2.4, -0.2], "RPBE": [0.4, 1.58, -4.4, -1.5, 0.6], "bonds_at_the_saddle": "C–H 1.44 Å", "log10_prefactor": 12.4}, {"step": "CH4* → CH4(g)", "times": "3", "rev-vdW-DF2": [0.1, 0.1, 11.6, 11.6, 11.5], "r²SCAN+rVV10": [0.11, 0.11, 11.5, 11.5, 11.5], "optB88-vdW": [0.13, 0.13, 11.2, 11.3, 11.3], "RPBE": [-0.04, 0.0, 13.0, 12.8, 12.6], "log10_prefactor": 12.5}]}]}, "competing_reactions": {"fastest_steps_of_each_reactant_and_ligand": {"Ni(iPr-dad)2*": [{"step": "Ni(iPr-dad)2* → Ni(iPr-dad)* + iPr-dad*", "values": "as above"}, {"step": "Ni(iPr-dad)2* → Ni(CH3CH(CH2)NCHCHNCH(CH3)CH3)(iPr-dad)* + H*", "rev-vdW-DF2": [-4.15, 1.15, 2.2, 4.1, 5.4], "r²SCAN+rVV10": [-3.77, 1.23, 1.4, 3.4, 4.8], "optB88-vdW": [-4.16, 1.21, 1.6, 3.5, 4.9], "RPBE": [-3.34, 1.19, 1.9, 3.8, 5.1], "bonds_at_the_saddle": "C–H 1.55 Å", "log10_prefactor": 14.2}, {"step": "Ni(iPr-dad)2* → Ni(iPr-dad)2(g)", "rev-vdW-DF2": [2.64, 2.64, -7.8, -2.8, 0.6], "r²SCAN+rVV10": [3.55, 3.55, -17.4, -10.8, -6.2], "optB88-vdW": [2.91, 2.91, -10.6, -5.2, -1.4], "RPBE": [0.0, 0.0, 13.0, 13.1, 13.1], "log10_prefactor": 20.4}], "Al(CH3)3*": [{"step": "Al(CH3)3* → Al(CH3)2* + CH3*", "rev-vdW-DF2": [-0.74, 0.01, 12.4, 12.4, 12.4], "r²SCAN+rVV10": [-0.69, 0.13, 11.2, 11.4, 11.6], "optB88-vdW": [0.0, 12.7, 12.6, 12.6], "RPBE": [-0.96, 0.0, 13.0, 12.9, 12.9], "bonds_at_the_saddle": "Al–C 3.02 Å", "log10_prefactor": 12.5}, {"step": "Al(CH3)3* → Al(CH3)3(g)", "rev-vdW-DF2": [1.49, 1.49, 3.5, 6.1, 7.9], "r²SCAN+rVV10": [1.74, 1.74, 0.9, 3.9, 6.0], "optB88-vdW": [1.47, 1.47, 3.7, 6.2, 8.0], "RPBE": [0.5, 0.5, 13.0, 13.1, 13.1], "log10_prefactor": 19.2}], "H2*": [{"step": "H2* → H2(g)", "rev-vdW-DF2": [0.04, 0.04, 11.3, 11.2, 11.1], "r²SCAN+rVV10": [0.03, 0.03, 11.4, 11.3, 11.2], "optB88-vdW": [0.05, 0.05, 11.2, 11.1, 11.0], "RPBE": [0.0, 0.0, 11.7, 11.5, 11.4], "log10_prefactor": 11.5}, {"step": "H2* → 2 H*", "values": "as above"}], "iPr-dad*": [{"step": "iPr-dad* → CH3CH(CH3)NCHCH* + CH3CH(CH3)N*", "rev-vdW-DF2": [-0.74, 0.64, 7.0, 8.1, 8.9], "r²SCAN+rVV10": [-0.75, 0.64, 7.0, 8.1, 8.9], "optB88-vdW": [-0.82, 0.59, 7.5, 8.6, 9.3], "RPBE": [-1.13, 0.62, 7.2, 8.3, 9.1], "log10_prefactor": 13.8}, {"step": "iPr-dad* → 2 CH3CH(CH3)NCH*", "rev-vdW-DF2": [-0.91, 0.81, 4.9, 6.4, 7.4], "r²SCAN+rVV10": [-0.91, 0.87, 4.2, 5.8, 7.0], "optB88-vdW": [-0.98, 0.78, 5.2, 6.6, 7.6], "RPBE": [-1.03, 0.72, 5.9, 7.2, 8.1], "log10_prefactor": 13.5}, {"step": "iPr-dad* → CH3CH(CH2)NCHCHNCH(CH3)CH3* + H*", "rev-vdW-DF2": [-0.58, 1.31, -0.2, 2.1, 3.7], "r²SCAN+rVV10": [-0.69, 1.3, -0.1, 2.1, 3.7], "optB88-vdW": [-0.6, 1.41, -1.2, 1.2, 3.0], "RPBE": [-0.53, 1.35, -0.6, 1.7, 3.4], "log10_prefactor": 13.6}, {"step": "iPr-dad* → iPr-dad(g)", "values": "as above"}], "CH3*": [{"step": "CH3* → CH2* + H*", "rev-vdW-DF2": [-0.2, 1.3, -0.3, 1.8, 3.4], "r²SCAN+rVV10": [-0.18, 1.35, -0.9, 1.4, 2.9], "optB88-vdW": [-0.26, 1.34, -0.7, 1.5, 3.0], "RPBE": [-0.08, 1.41, -1.5, 0.8, 2.5], "bonds_at_the_saddle": "C–H 1.59 Å", "log10_prefactor": 13.2}, {"step": "CH3* → CH3(g)", "rev-vdW-DF2": [2.71, 2.71, -12.1, -7.3, -4.0], "r²SCAN+rVV10": [2.61, 2.61, -11.1, -6.5, -3.3], "optB88-vdW": [2.72, 2.72, -12.2, -7.4, -4.1], "RPBE": [2.31, 2.31, -7.9, -3.9, -1.0], "log10_prefactor": 16.5}]}, "the_precursor_alone": {"about": "One dose and purge of the precursor on the clean face at 400 °C, in rev-vdW-DF2's simulation.", "gases_given_off_less_taken_up_per_nm2": {"H2(g)": 5.4, "Ni(iPr-dad)2(g)": -0.8, "CH3CCH(g)": 0.08, "CH3CH(CH3)NCH2(g)": 0.062, "C2H2(g)": 0.014, "CH3CH2CH3(g)": 0.0057}, "left_on_each_nm2": {"CH2C(CH2)N*": 1.6, "CHCHN*": 1.5, "CH2CCH*": 1.5, "Ni*": 1.1, "Al*": 0.27, "C*": 0.054}, "one_of_its_routes": "Ni(iPr-dad)2(g) → Ni* + 2 CH2C(CH2)N* + 2 CH2CCH* + 2 CHCHN* + 7 H2(g)", "steps": [{"step": "Ni(iPr-dad)2(g) → Ni(iPr-dad)2*", "values": "as above"}, {"step": "Ni(iPr-dad)2* → Ni(iPr-dad)* + iPr-dad*", "values": "as above"}, {"step": "Ni(iPr-dad)* → Ni* + iPr-dad*", "values": "as above"}, {"step": "iPr-dad* → CH3CH(CH3)NCHCH* + CH3CH(CH3)N*", "times": "2", "values": "as above"}, {"step": "CH3CH(CH3)NCHCH* → CH3C(CH3)NCHCH* + H*", "times": "2", "rev-vdW-DF2": [0.27, 0.87, 4.9, 6.2, 7.1], "r²SCAN+rVV10": [0.31, 0.97, 3.8, 5.3, 6.3], "optB88-vdW": [0.24, 0.88, 4.8, 6.1, 7.0], "RPBE": [0.33, 1.11, 2.4, 4.1, 5.3], "bonds_at_the_saddle": "C–H 1.54 Å", "log10_prefactor": 13.8}, {"step": "CH3C(CH3)NCHCH* → CH3CCH3* + CHCHN*", "times": "2", "rev-vdW-DF2": [-0.75, 0.82, 5.3, 6.6, 7.6], "r²SCAN+rVV10": [-0.83, 0.84, 5.1, 6.5, 7.5], "optB88-vdW": [-0.85, 0.75, 6.1, 7.3, 8.2], "RPBE": [-0.65, 1.02, 3.1, 4.9, 6.1], "bonds_at_the_saddle": "N–C 2.25 Å", "log10_prefactor": 13.9}, {"step": "CH3CH(CH3)N* → CH3C(CH3)N* + H*", "times": "2", "rev-vdW-DF2": [-0.41, 0.17, 12.0, 12.1, 12.2], "r²SCAN+rVV10": [-0.47, 0.13, 12.5, 12.5, 12.5], "optB88-vdW": [-0.42, 0.2, 11.7, 11.9, 12.0], "RPBE": [-0.45, 0.31, 10.5, 10.9, 11.2], "bonds_at_the_saddle": "C–H 1.54 Å", "log10_prefactor": 13.6}, {"step": "CH3C(CH3)N* → CH3C(CH2)N* + H*", "times": "2", "rev-vdW-DF2": [-0.44, 0.91, 3.7, 5.1, 6.1], "r²SCAN+rVV10": [-0.51, 1.0, 2.8, 4.3, 5.4], "optB88-vdW": [-0.49, 0.89, 3.9, 5.2, 6.2], "RPBE": [-0.14, 1.12, 1.5, 3.2, 4.5], "bonds_at_the_saddle": "C–H 1.70 Å", "log10_prefactor": 13.1}, {"step": "CH3C(CH2)N* → CH2C(CH2)N* + H*", "times": "2", "rev-vdW-DF2": [-0.96, 0.88, 4.8, 6.1, 7.1], "r²SCAN+rVV10": [-1.03, 1.01, 3.4, 5.0, 6.1], "optB88-vdW": [-1.01, 0.84, 5.1, 6.4, 7.4], "RPBE": [-0.79, 0.97, 3.8, 5.3, 6.4], "bonds_at_the_saddle": "C–H 1.81 Å", "log10_prefactor": 13.9}, {"step": "CH3CCH3* → CH3CCH2* + H*", "times": "2", "rev-vdW-DF2": [-0.29, 0.96, 4.4, 5.9, 7.0], "r²SCAN+rVV10": [-0.38, 0.97, 4.2, 5.8, 6.9], "optB88-vdW": [-0.32, 0.96, 4.4, 5.9, 7.0], "RPBE": [-0.19, 1.07, 3.2, 5.0, 6.2], "bonds_at_the_saddle": "C–H 1.77 Å", "log10_prefactor": 14.4}, {"step": "CH3CCH2* → CH3CCH* + H*", "times": "2", "rev-vdW-DF2": [-0.35, 0.51, 8.5, 9.3, 9.8], "r²SCAN+rVV10": [-0.25, 0.56, 8.0, 8.9, 9.5], "optB88-vdW": [-0.43, 0.48, 8.8, 9.5, 10.0], "RPBE": [-0.31, 0.57, 7.9, 8.8, 9.4], "bonds_at_the_saddle": "C–H 1.76 Å", "log10_prefactor": 13.8}, {"step": "CH3CCH* → CH2CCH* + H*", "times": "2", "rev-vdW-DF2": [-0.24, 1.13, 2.1, 4.0, 5.3], "r²SCAN+rVV10": [-0.4, 1.07, 2.7, 4.5, 5.7], "optB88-vdW": [-0.27, 1.18, 1.6, 3.6, 4.9], "RPBE": [-0.11, 1.27, 0.6, 2.7, 4.2], "bonds_at_the_saddle": "C–H 1.56 Å", "log10_prefactor": 13.9}, {"step": "2 H* → H2*", "times": "7", "rev-vdW-DF2": [1.0, 1.2, 0.7, 2.9, 4.5], "r²SCAN+rVV10": [1.13, 1.35, -0.9, 1.6, 3.4], "optB88-vdW": [1.07, 1.28, -0.2, 2.2, 3.9], "RPBE": [0.84, 1.16, 1.1, 3.3, 4.8], "bonds_at_the_saddle": "H–H 0.83 Å", "log10_prefactor": 13.5}, {"step": "H2* → H2(g)", "times": "7", "values": "as above"}]}, "by_thermodynamics": {"about": "Each reactant's most favourable overall reaction by itself or with the film, whatever its rate, among the calculated solids and this network's gases, by rev-vdW-DF2's free energy at 300 °C.", "Ni(iPr-dad)2": {"reaction": "23/2 NiAl(s) + Ni(iPr-dad)2(g) → 5/2 Ni5Al3(s) + 4 AlN(s) + 8 C(s) + 8 CH4(g)", "electronic energy, and free energy at 200, 300 and 400 °C with each gas at 1 bar, in eV": {"rev-vdW-DF2": [-13.18, -17.74, -18.55, -19.34], "r²SCAN+rVV10": [-13.68, -18.25, -19.06, -19.84], "optB88-vdW": [-14.22, -18.79, -19.6, -20.38], "RPBE": [-11.98, -16.54, -17.35, -18.14]}, "agreement": "The functionals agree on the sign at 300 °C, where they differ by up to 2.25 eV, or 12% of its mean size."}, "Al(CH3)3": {"reaction": "2 NiAl(s) + Al(CH3)3(g) → Ni2Al3(s) + 3/4 C(s) + 9/4 CH4(g)", "electronic energy, and free energy at 200, 300 and 400 °C with each gas at 1 bar, in eV": {"rev-vdW-DF2": [-1.76, -2.04, -2.1, -2.16], "r²SCAN+rVV10": [-1.78, -2.06, -2.12, -2.18], "optB88-vdW": [-1.71, -1.98, -2.04, -2.1], "RPBE": [-1.58, -1.86, -1.92, -1.98]}, "agreement": "The functionals agree on the sign at 300 °C, where they differ by up to 0.20 eV, or 10% of its mean size."}, "H2": "none"}, "decomposition_in_the_gas": {"method": "Single points in Gaussian bases in our DFT code, on PBE0-D3(BJ) structures, for the single steps that a search with the learned potential OrbMol-v2 found likeliest. Saddles have transition-state theory's rates, and bonds that break without one a ceiling, from rejoining at every collision. The rates are for 10 Pa of the vapour in 100 Pa of N2, and are forward ones alone, so less is lost where the products rejoin. Surfaces, chains and routes of several steps aren't counted, and can be far faster. Against 5 measured rates of silanes' and aluminium alkyls' eliminations at high pressure, the rates were off by a mean factor of 18.1 in ωB97M-V, 19.8 in PBE0-D3(BJ) and 86.0 in r²SCAN-D4. As free-energy barriers, in ωB97M-V, 8 differences between them of over 0.2 eV (0.68 on average) were 29% off, and 100% had the right sign. So ωB97M-V missed our pass mark (tenfold, with differences under 50% off and 85% right in sign). No transition metal's rate was checked, nor the slowing at low pressure. These rates aren't in the simulation.", "Ni(iPr-dad)2": {"fastest_at_400_°C": "Ni(iPr-dad)2 → Ni(iPr-dad) + iPr-dad", "doubts": ["Some of these results are doubtful; see the notes after them."], "log10 of a ceiling on the calculated channels' forward rate per second at 200, 300 and 400 °C": {"ωB97M-V": [-4.8, -0.2, 3.0], "PBE0-D3(BJ)": [-4.6, -0.4, 2.6], "r²SCAN-D4": [-3.1, 0.8, 3.5], "ωB97M(2)": [-3.0, 1.3, 4.3]}, "notes_on_the_results": {"doubts": ["The fastest channel, Ni(iPr-dad)2 → Ni(iPr-dad) + iPr-dad, needs a change of spin, so its real rate may be lower by many powers of ten."]}}, "Al(CH3)3": {"fastest_at_400_°C": "Al(CH3)3 → Al(CH3)2 + CH3", "log10 of a ceiling on the calculated channels' forward rate per second at 200, 300 and 400 °C": {"ωB97M-V": [-21.6, -14.8, -9.9], "PBE0-D3(BJ)": [-18.9, -12.6, -8.1], "r²SCAN-D4": [-17.6, -11.4, -7.1], "ωB97M(2)": [-21.1, -14.3, -9.6], "CCSD(T)": [-20.3, -13.7, -9.0]}}, "H2": {"fastest_at_400_°C": "H2 → 2 H", "log10 of a ceiling on the calculated channels' forward rate per second at 200, 300 and 400 °C": {"ωB97M-V": [-39.8, -31.6, -25.8], "PBE0-D3(BJ)": [-38.0, -30.1, -24.5], "r²SCAN-D4": [-39.4, -31.3, -25.6], "ωB97M(2)": [-39.8, -31.6, -25.8], "CCSD(T)": [-40.2, -31.9, -26.1]}}}}, "simulated_growth": {"about": "Simulated every 25 °C. Growth is the metal's atoms a nm² in the last cycle, and counts from 0.15. It's unlimited, as in chemical vapour deposition, if it's over 30 or if a dose of the precursor by itself still deposits over a quarter as much after 200 to 1,900 s of it, on the shared steps, which lack any traps or routes that this cycle's add. That deposit may then still be changing, by tenfold or more. What one reactant deposits otherwise is named at about that share, and etching is a net loss of the metal. Such rates assume an endless supply of gas. Self-limited growth needn't be saturated, since the cycle may clear the residues that stop a reactant by itself. A window is where growth is self-limited, the metal's share of the deposit is within 9 at.% of the film's, the precursor doesn't go on depositing with its residues, and no foreign solid is named. One is named only if it's favoured at the end of every dose (in unlimited growth, of the precursor's), among the elements and the incomplete set of compounds, nearly all binary, that were calculated. The face also has to hold over one atom a nm² of each of its foreign elements, even if only in whole ligands, so a solid may be favoured within a window too. Of several, the one that gains most for each of its atoms is named, though another may be more stable. All four functionals put every checked deposition from a halide, a carbonyl or RuO4 too far uphill, by about half of its enthalpy's mean size, so a lack of growth, or etching, may be false even where they agree.", "doubt": "The precursor's carbon has no sink in the model's main runs, so any that stays shuts the face, and limits the growth by assumption. A lack of deposition by the precursor alone, or a window's upper end, is therefore no sign that it's stable. In the other limit, if its carbon can also become graphite with no barrier, which may be too easy, the precursor alone still stops up to 650 °C in rev-vdW-DF2. Other residues, or fragments that don't reach bare C, can still shut the face, so that is no sign of stability either.", "rev-vdW-DF2": {"outcomes": {"50 to 300 °C": "no growth of NiAl, with solid C favoured", "325 °C": "no growth of NiAl, with solid AlN favoured", "350 °C": "no growth of NiAl, with solid AlN favoured; the co-reactant by itself, from the clean face, goes on depositing its own metal", "375 to 500 °C": "the cycles deposit an excess of the co-reactant's metal, with solid AlN favoured; the co-reactant by itself, from the clean face, goes on depositing its own metal", "525 to 550 °C": "the cycles deposit an excess of the co-reactant's metal, off the film's composition, with solid AlN favoured; the co-reactant by itself, from the clean face, goes on depositing its own metal", "575 to 650 °C": "the cycles deposit an excess of the co-reactant's metal, off the film's composition, with solid C favoured; the co-reactant by itself, from the clean face, goes on depositing its own metal"}, "°C": [100, 150, 200, 250, 300, 350, 400], "Ni in a cycle": [0, 0, 0.0071, 0, 0, 0, 0], "Al in a cycle": [0, 0, 0.0074, 0.02, 0, 0.35, 3.9], "Ni from the precursor alone, with no sink for its carbon": [0, 0, 0, 0, 0, 0, 0], "Ni from the precursor alone, if its residues can form solids, and its carbon graphite, with no barrier": [0, 0, 0, 0, 0, 0, 0], "atoms from Al(CH3)3 alone, in one dose after a long exposure of the clean face": [0, 0, 0, 0.019, 0.013, 0.36, 3.6], "still_changing_in_the_last_cycle": "75 and 250 °C", "C left in broken ligands by its first dose": [15, 12, 12, 12, 12, 12, 12], "at_350_°C_where_the_cycles_give_no_growth": {"left_on_each_nm2": {"Al*": 11, "Al(CH3)*": 3.6, "C*": 2.3, "CH2C(CH2)N*": 1.6}}}, "r²SCAN+rVV10": {"outcomes": {"50 to 250 °C": "no growth of NiAl, with solid C favoured", "275 to 300 °C": "no growth of NiAl, with solid AlN favoured; the co-reactant by itself, from the clean face, goes on depositing its own metal", "325 to 575 °C": "the cycles deposit an excess of the co-reactant's metal, with solid AlN favoured; the co-reactant by itself, from the clean face, goes on depositing its own metal", "600 to 625 °C": "the cycles deposit an excess of the co-reactant's metal, off the film's composition, with solid AlN favoured; the co-reactant by itself, from the clean face, goes on depositing its own metal", "650 °C": "the cycles deposit an excess of the co-reactant's metal, off the film's composition, with solid Al4C3 favoured; the co-reactant by itself, from the clean face, goes on depositing its own metal"}, "°C": [100, 150, 200, 250, 300, 350, 400], "Ni in a cycle": [0.016, 0, 0, 0, 0, 0, 0], "Al in a cycle": [0.017, 0, 0.011, 0.026, 0.75, 8.6, 65], "Ni from the precursor alone, with no sink for its carbon": [0, 0, 0, 0, 0, 0, 0], "Ni from the precursor alone, if its residues can form solids, and its carbon graphite, with no barrier": [0, 0, 0, 0, 0, 0, 0], "atoms from Al(CH3)3 alone, in one dose after a long exposure of the clean face": [0, 0, 0.013, 0.024, 0.73, 6.6, 55], "still_changing_in_the_last_cycle": "100, 200 and 525 °C", "C left in broken ligands by its first dose": [15, 13, 12, 12, 12, 12, 12], "at_300_°C_where_the_cycles_give_no_growth": {"left_on_each_nm2": {"Al*": 9.1, "Al(CH3)*": 5.5, "CH2*": 2.0, "CH2C(CH2)N*": 1.8}, "most_limiting_step": "Ni(iPr-dad)2* → Ni(iPr-dad)* + iPr-dad*, in the dose and purge of Ni(iPr-dad)2. Its barrier on the bare face is 0.21 eV. Made ten times faster both ways, it raises the growth a few cycles later from 0.0014 to 0.011, the most of 18 tried that pile up no residue. Over the last 20 of 200 more cycles the mean growth is 0.011 with that haste, and 0.0014 without."}}, "optB88-vdW": {"outcomes": {"50 °C": "no growth of NiAl, with solid C favoured", "75 to 100 °C": "no growth of NiAl, with solid AlN favoured", "125 to 300 °C": "no growth of NiAl, with solid C favoured", "325 °C": "no growth of NiAl, with solid AlN favoured", "350 to 375 °C": "no growth of NiAl, with solid AlN favoured; the co-reactant by itself, from the clean face, goes on depositing its own metal", "400 to 500 °C": "the cycles deposit an excess of the co-reactant's metal, with solid AlN favoured; the co-reactant by itself, from the clean face, goes on depositing its own metal", "525 to 575 °C": "the cycles deposit an excess of the co-reactant's metal, off the film's composition, with solid AlN favoured; the co-reactant by itself, from the clean face, goes on depositing its own metal", "600 to 650 °C": "the cycles deposit an excess of the co-reactant's metal, off the film's composition, with solid Al4C3 favoured; the co-reactant by itself, from the clean face, goes on depositing its own metal"}, "°C": [100, 150, 200, 250, 300, 350, 400], "Ni in a cycle": [0, 0, 0.0056, 0, 0, 0, 0], "Al in a cycle": [0, 0, 0.0058, 0.012, 0, 0, 2.6], "Ni from the precursor alone, with no sink for its carbon": [0, 0, 0, 0, 0, 0, 0], "Ni from the precursor alone, if its residues can form solids, and its carbon graphite, with no barrier": [0, 0, 0, 0, 0, 0, 0], "atoms from Al(CH3)3 alone, in one dose after a long exposure of the clean face": [0, 0, 0, 0.0084, 0.018, 0.29, 2.7], "still_changing_in_the_last_cycle": "225 to 250 and 350 °C", "C left in broken ligands by its first dose": [14, 12, 12, 12, 12, 12, 12], "at_375_°C_where_the_cycles_give_no_growth": {"left_on_each_nm2": {"Al*": 9.8, "C*": 3.9, "Al(CH3)*": 2.5, "CH2C(CH2)N*": 1.6}}}, "RPBE": {"outcomes": {"50 to 100 °C": "no growth of NiAl", "125 to 275 °C": "no growth of NiAl, with solid C favoured", "300 to 350 °C": "no growth of NiAl, with solid C favoured; the co-reactant by itself, from the clean face, goes on depositing its own metal", "375 to 650 °C": "the cycles deposit an excess of the co-reactant's metal, with solid C favoured; the co-reactant by itself, from the clean face, goes on depositing its own metal"}, "°C": [100, 150, 200, 250, 300, 350, 400], "Ni in a cycle": [0, 0, 0, 0, 0, 0, 0], "Al in a cycle": [0, 0, 0, 0, 0, 0.2, 6.5], "Ni from the precursor alone, with no sink for its carbon": [0, 0, 0, 0, 0, 0, 0], "Ni from the precursor alone, if its residues can form solids, and its carbon graphite, with no barrier": [0, 0, 0, 0, 0, 0, 0], "atoms from Al(CH3)3 alone, in one dose after a long exposure of the clean face": [0.0064, 0, 0.0058, 0.0085, 0.26, 1.2, 6.4], "C left in broken ligands by its first dose": [0, 0, 0, 0, 0, 0, 0], "at_350_°C_where_the_cycles_give_no_growth": {"left_on_each_nm2": {"Al*": 9.4, "CH2*": 3.6, "C*": 2.6, "Al(CH3)*": 1.9}, "most_limiting_step": "Ni(iPr-dad)2* → Ni(iPr-dad)* + iPr-dad*, in the dose and purge of Ni(iPr-dad)2. Its barrier on the bare face is 0.17 eV. Made ten times faster both ways, it raises the growth a few cycles later from 3.6e-05 to 0.00032, the most of 31 tried that pile up no residue. Over the last 20 of 200 more cycles the mean growth is 0.00032 with that haste, and 3.6e-05 without."}}, "rev-vdW-DF2, if every adsorbate crowds every other": {"50 to 75 °C": "no growth of NiAl", "100 to 325 °C": "no growth of NiAl, with solid C favoured", "350 to 375 °C": "no growth of NiAl, with solid C favoured; the co-reactant by itself, from the clean face, goes on depositing its own metal", "400 to 425 °C": "the cycles deposit an excess of the co-reactant's metal, with solid C favoured; the co-reactant by itself, from the clean face, goes on depositing its own metal", "450 to 500 °C": "the cycles deposit an excess of the co-reactant's metal, with solid AlN favoured; the co-reactant by itself, from the clean face, goes on depositing its own metal", "525 to 550 °C": "the cycles deposit an excess of the co-reactant's metal, off the film's composition, with solid AlN favoured; the co-reactant by itself, from the clean face, goes on depositing its own metal", "575 °C": "the cycles deposit an excess of the co-reactant's metal, off the film's composition, with solid C favoured; the co-reactant by itself, from the clean face, goes on depositing its own metal", "600 to 650 °C": "the cycles deposit an excess of the co-reactant's metal, off the film's composition; the co-reactant by itself, from the clean face, goes on depositing its own metal"}}, "one_simulated_cycle": {"about": "Cycle 100 of rev-vdW-DF2's simulation at 400 °C, on each nm². Only the largest amounts are given.", "doses": [{"dose": "Ni(iPr-dad)2", "gases_given_off_less_taken_up": {"H2(g)": 0.0081}, "left_after_its_purge": {"Al*": 10, "C*": 4.2, "Al(CH3)*": 2.8, "CH2C(CH2)N*": 1.6, "N*": 1.4}, "change_in_solids": {}}, {"dose": "Al(CH3)3", "gases_given_off_less_taken_up": {"CH3(g)": 11, "Al(CH3)3(g)": -4.7, "AlH(CH3)2(g)": 0.11}, "left_after_its_purge": {"Al*": 10, "Al(CH3)*": 5.7, "C*": 4.3, "CH2C(CH2)N*": 1.6, "N*": 1.4}, "change_in_solids": {"Al(s)": 1.7}}, {"dose": "H2", "gases_given_off_less_taken_up": {"CH4(g)": 0.88, "Al(CH3)3(g)": 0.6, "H2(g)": -0.46, "AlH(CH3)2(g)": 0.043, "CH3(g)": 0.034, "C2H2(g)": 0.021, "C2H4(g)": 0.019}, "left_after_its_purge": {"Al*": 10, "C*": 4.2, "Al(CH3)*": 2.8, "CH2C(CH2)N*": 1.6, "N*": 1.4}, "change_in_solids": {"Al(s)": 2.2}}]}, "simulated_window_up_to_400_°C": {"rev-vdW-DF2": "none", "r²SCAN+rVV10": "none", "optB88-vdW": "none", "RPBE": "none", "agreement": "No functional has one.", "rev-vdW-DF2, if every adsorbate crowds every other": "none"}}